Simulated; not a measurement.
{"property": "formation energy and charge levels of a defect in a 2D semiconductor or insulator", "host": "monolayer BiOCl (matlockite type)", "formula": "BiOCl", "defect": "Ge on a site of Bi", "symbol": "Ge_Bi", "series": ["Atoms on a site of Bi, in monolayer BiOCl, with what is put in changing", "Monolayers with Ge on the site of a cation, with the host changing"], "method": "Plane-wave PAW DFT in our DFT code, on a free-standing monolayer that repeats only in its plane, with no symmetry and no vibrations. r²SCAN+rVV10 made 65 rough relaxations in a cell of 54 sites at one k-point, from different sites, remade bonds, random moves and net spins, and from the lowest neutral shapes among 120 relaxations in a learned potential. The search had no starts from the learned potential PET-MAD. In 3,051 other cases its starts gave a neutral form over 0.1 eV (4% of a typical gap) below the other first starts' in 1.0%, and such a form of another defect in 2.4%. That test covered only neutral states. r²SCAN+rVV10 relaxed the lowest few at each charge in the main cell of 150 sites at Γ, and HSE06, which has no dispersion here, relaxed the lowest few of those, and each charge's shape at the next. r²SCAN+rVV10 also tried HSE06's lowest. rev-vdW-DF2 relaxed only r²SCAN+rVV10's lowest, or failing that HSE06's. Each of these three functionals has its own lattice, which is held. Forces were brought under 0.025 eV/Å. The charges from −2 to +2 were tried. The screened hybrid is a single point on HSE06's structure. It is r²SCAN with a share of exact exchange that follows the sheet's calculated screening, from 16% at short range to 100% at long range. Spin–orbit coupling is only in the values that name it, which are single points with any moment along the normal. Each listed charge's lowest state in the main cell was tested by our DFT code's search for lower electronic states. A charged cell is corrected to a lone defect by our own form of the dielectric-slab correction (after Komsa and others, Phys. Rev. X 4, 031044), with r²SCAN+rVV10's static polarisabilities and the far atoms' potentials.", "lab_check_and_known_error": "This kind missed its lab check for levels, sites and ionisation energies, and passed it for the type of doping. The levels were measured by tunnelling in Mo and W dichalcogenides on substrates, while these sheets are free, and are themselves uncertain by 0.1 to 0.35 eV. With spin–orbit shifts added, HSE06's one-electron levels missed 21 measured depths by 0.30 eV on average (14% of the gap, against a mark of 10%), mostly by being shallower, and ordered 87% of clearly different pairs rightly. Its charge transition levels missed 12 by 0.29 eV (15%), the screened hybrid's by 0.27 (14%), and both ordered only 55% rightly. HSE06 had the measured type of doping in 24 of 26 cases, and the site, shape or spin in 10 of 14, some of them measured on thicker crystals, and two hosts' ionisation energies missed by 3% on average. Before doubtful measurements were set aside those were 25 of 29, 10 of 15 and, for three hosts, 6%. No formation energy was checked against a measurement. In r²SCAN+rVV10, and mostly in Mo and W dichalcogenides, a cell about twice as large moved formation energies and levels by 0.02 eV on average (under 1% of the mean energy or gap), though a shallow carrier's can move by 0.2. In that functional VASP repeated 49 formation energies to 0.02 eV on average (0.7% of their mean size), and 99 levels to under 0.01 eV (0.3% of the gap). In 59 cases from across this kind, a search with three times the starts found an HSE06 state that was over 0.1 eV lower (4% of a typical gap) at 10 of 195 charges, by up to 0.85 eV, though at none in a Mo or W dichalcogenide.", "definitions": "A defect counts as named while its guests stay near their sites and no other atom leaves its own by most of a bond. Other defects of the same atoms, such as swaps, weren't searched in full. Charge transition levels are thermodynamic, between the lowest shapes and spins found at each charge, and include the weakly screened energy of charging a sheet in vacuum. Of the band gaps, only the screened hybrid's and G₀W₀'s have that energy too, so a level just beyond another method's edge (a negative depth) can be inside a free sheet's gap. The screened hybrid's depths can be a few tenths of an eV too large, as its gap is mostly wider than G₀W₀'s and lacks spin–orbit coupling. A substrate or a dielectric would narrow the gap, and make donors and acceptors shallower. A carrier spreads over the cell if its mean weight on the outer half of the atoms is over 60% of that on all. A charge that is only such a carrier isn't counted, and a method that doesn't hold a charge has no value for its levels. A defect that is positive at mid-gap acts as a donor, and one that is negative as an acceptor, while a neutral one may still be a deep trap. There two charges are given where a level lies within 0.1 eV, and a neutral defect's spread carrier counts as given up. The screening length is 2π times the in-plane polarisability. One-electron levels are Kohn–Sham eigenvalues above that method's valence band, aligned by the far atoms with no charge correction. They're among the ten bands on either side of the last filled one, less those that spread over the cell. Without spin or spin–orbit coupling each holds two electrons. HSE06's solid reservoirs have r²SCAN+rVV10's cells, which are scaled to its own minimum unless they hold layers, chains or molecules. In a limit that is rich in one of the host's elements, the monolayer sets the other's, and no further compound is considered. A method in which the monolayer is unstable against its elements has no such limits. Heights count from the bent sheet, and nearest atoms are in Å from the defect's middle, with z along the normal. Moments are Hirshfeld's. A small v is a vacancy.", "notes": ["At the charge +2, r²SCAN+rVV10 didn't hold a further hole at the defect, though a run held it with the same atoms as another defect.", "At the charge -2, r²SCAN+rVV10 didn't hold a further electron at the defect."], "host_values": {"lattice_constants_Å": {"HSE06": [3.855], "r²SCAN+rVV10": [3.851], "rev-vdW-DF2": [3.877]}, "bonds_in_HSE06_Å": {"Bi–O": [2.3], "Bi–Cl": [3.06]}, "band_gap_eV": {"HSE06": 3.77, "screened hybrid": 4.93, "r²SCAN+rVV10": 3.2, "rev-vdW-DF2": 2.75, "r²SCAN+rVV10 with spin–orbit coupling": 2.85, "G₀W₀ from r²SCAN, on HSE06's structure": 4.82}, "valence_band_from_the_vacuum_eV": {"HSE06": -8.18, "screened hybrid": -8.81, "r²SCAN+rVV10": -7.71, "rev-vdW-DF2": -7.66, "r²SCAN+rVV10 with spin–orbit coupling": -7.74}, "static_screening_length_in_r²SCAN+rVV10_Å": 226.0, "carriers_trapped_by_the_perfect_sheet": {"about": "In the same cells and methods, the sheet with no defect was searched for a pair of holes or of electrons that traps itself, from joined atoms and broken bonds, and in HSE06 for a single carrier, from a few distortions. A positive depth means that they are lower trapped than in the band, and a negative one that the state is metastable. No barrier to trapping was calculated, and none of this was checked against a measurement.", "states": [{"carriers": "two electrons", "structure_in_HSE06": "Of the host's atoms, these have drawn together: Bi–Bi from 3.86 to 3.00 Å. Of the host's atoms, these have drawn apart: Bi–O from 2.30 to 2.90 Å and Bi–O from 2.30 to 2.91 Å.", "transition": "(0/-2)", "below_the_conduction_band_eV": {"HSE06": -0.48, "screened hybrid": 0.02, "r²SCAN+rVV10": -0.71}}, {"carriers": "a hole", "structure_in_HSE06": "No bond is made or broken. The largest moment is 0.16 μB, on Bi.", "transition": "(+1/0)", "above_the_valence_band_eV": {"HSE06": -0.05, "screened hybrid": 0.51}}, {"carriers": "two holes", "structure_in_HSE06": "One O lies 1.30 Å sideways from a site of O, with 1 O at 1.45 Å and 2 Bi at 2.29 Å. From it, that site's other neighbours are 3 O at 3.00 (×2) and 3.87 Å and 2 Bi at 3.45 Å.", "transition": "(+2/0)", "above_the_valence_band_eV": {"HSE06": 0.07, "screened hybrid": 0.5, "r²SCAN+rVV10": -0.53}}]}, "formation_energy_eV_per_formula_unit": {"HSE06": -3.67, "r²SCAN+rVV10": -4.31, "rev-vdW-DF2": -4.11}}, "formation_energy_when_neutral_eV": {"from diamond-structure Ge and solid Bi (R-3m)": {"HSE06": 1.35, "r²SCAN+rVV10": 1.5, "rev-vdW-DF2": 1.43}}, "charge_with_the_Fermi_level_at_mid_gap": {"HSE06": "+1", "screened hybrid": "+1", "r²SCAN+rVV10": "+1 or -1", "rev-vdW-DF2": "+1 or -1"}, "charges_stable_within_the_gap": {"HSE06": [1, -1], "screened hybrid": [1, -1]}, "charge_transition_levels": [{"transition": "(+1/0)", "caution": "Some of these results are doubtful; see the notes after them.", "from_the_vacuum_eV": {"HSE06": -5.74, "screened hybrid": -5.9, "r²SCAN+rVV10": -5.96, "rev-vdW-DF2": -6.11, "r²SCAN+rVV10 with spin–orbit coupling": -5.96}, "above_the_valence_band_eV": {"HSE06": 2.44, "screened hybrid": 2.91, "r²SCAN+rVV10": 1.75, "rev-vdW-DF2": 1.55, "r²SCAN+rVV10 with spin–orbit coupling": 1.77}, "below_the_conduction_band_eV": {"HSE06": 1.33, "screened hybrid": 2.02, "r²SCAN+rVV10": 1.44, "rev-vdW-DF2": 1.21, "r²SCAN+rVV10 with spin–orbit coupling": 1.07}, "notes_on_the_results": {"caution": ["At the charge +1 the same atoms were 0.5 eV lower as another defect, in r²SCAN+rVV10's rough search, which isn't counted. In HSE06 the charge 0 is never the lowest (negative U)."]}}, {"transition": "(0/-1)", "from_the_vacuum_eV": {"HSE06": -6.28, "screened hybrid": -6.24, "r²SCAN+rVV10": -6.18, "rev-vdW-DF2": -6.54, "r²SCAN+rVV10 with spin–orbit coupling": -6.25}, "above_the_valence_band_eV": {"HSE06": 1.9, "screened hybrid": 2.57, "r²SCAN+rVV10": 1.53, "rev-vdW-DF2": 1.12, "r²SCAN+rVV10 with spin–orbit coupling": 1.49}, "below_the_conduction_band_eV": {"HSE06": 1.87, "screened hybrid": 2.36, "r²SCAN+rVV10": 1.66, "rev-vdW-DF2": 1.63, "r²SCAN+rVV10 with spin–orbit coupling": 1.36}, "notes_on_the_results": {"caution": ["In HSE06 the charge 0 is never the lowest (negative U)."]}}, {"transition": "(+1/-1)", "caution": "Some of these results are doubtful; see the notes after them.", "from_the_vacuum_eV": {"HSE06": -6.01, "screened hybrid": -6.07, "r²SCAN+rVV10": -6.07, "rev-vdW-DF2": -6.32, "r²SCAN+rVV10 with spin–orbit coupling": -6.11}, "above_the_valence_band_eV": {"HSE06": 2.17, "screened hybrid": 2.74, "r²SCAN+rVV10": 1.64, "rev-vdW-DF2": 1.34, "r²SCAN+rVV10 with spin–orbit coupling": 1.63}, "below_the_conduction_band_eV": {"HSE06": 1.6, "screened hybrid": 2.19, "r²SCAN+rVV10": 1.55, "rev-vdW-DF2": 1.42, "r²SCAN+rVV10 with spin–orbit coupling": 1.22}, "notes_on_the_results": {"caution": ["At the charge +1 the same atoms were 0.5 eV lower as another defect, in r²SCAN+rVV10's rough search, which isn't counted."]}}], "agreement_of_the_methods": "HSE06, r²SCAN+rVV10 and rev-vdW-DF2 agree on the sign of the formation energy from the elements, and span 0.15 eV, or 10% of the largest. HSE06, screened hybrid, r²SCAN+rVV10 and rev-vdW-DF2 agree on its charge at mid-gap, though a level lies close to there. From the vacuum, the 4 functionals' (+1/0) levels span 0.37 eV, or 10% of HSE06's gap. From the vacuum, the 4 functionals' (0/-1) levels span 0.36 eV, or 10% of HSE06's gap. From the vacuum, the 4 functionals' (+1/-1) levels span 0.31 eV, or 8% of HSE06's gap.", "states": [{"charge": 1, "method": "HSE06", "net_spin_μB": 0, "structure": "One Ge lies 1.44 Å inwards from a site of Bi, with 4 O at 1.82 Å, 1 Cl at 2.40 Å and 4 Bi at 3.19 Å. From it, that site's other neighbours are 4 Cl at 3.96 Å.", "Bader_charges_e": ["Ge +2.42"], "one_electron_levels_in_the_gap_eV": {"HSE06": [], "r²SCAN+rVV10 with spin–orbit coupling": []}, "charge_correction_eV": 0.54, "nearest_atoms": ["Ge 0.00 0.00 -0.29", "O 0.00 1.82 -0.26", "O 1.82 0.00 -0.26", "O 0.00 -1.82 -0.26", "O -1.82 0.00 -0.25", "Cl 0.00 0.00 -2.69", "Cl 1.97 1.97 2.51", "Cl -1.97 1.97 2.51", "Cl 1.97 -1.98 2.51", "Cl -1.98 -1.98 2.51", "Bi -2.10 -2.10 -1.48", "Bi 2.10 2.10 -1.48", "Bi 2.10 -2.09 -1.48", "Bi -2.10 2.10 -1.48", "Bi -3.74 0.00 1.18", "Bi 0.00 -3.74 1.18", "Bi 0.00 3.74 1.18", "Bi 3.74 0.00 1.18", "O 1.92 -3.84 -0.12", "O 3.84 1.92 -0.12", "O -3.84 1.92 -0.12", "O -3.84 -1.92 -0.12", "O -1.92 -3.84 -0.12", "O 1.92 3.84 -0.12", "O 3.84 -1.92 -0.12", "O -1.92 3.84 -0.12", "Cl 0.00 -3.91 -2.76", "Cl 3.91 0.00 -2.76", "Cl 0.00 3.91 -2.76", "Cl -3.91 0.00 -2.76"]}, {"charge": 0, "method": "HSE06", "net_spin_μB": 1, "structure": "One Ge lies 0.64 Å inwards from a site of Bi, with 4 O at 1.93 Å. From it, that site's other neighbours are 4 Cl at 3.48 Å.", "largest_moments_μB": ["Ge 0.55", "O 0.08", "O 0.08", "O 0.08", "O 0.08"], "Bader_charges_e": ["Ge +1.89"], "one_electron_levels_in_the_gap_eV": {"HSE06": ["0.94: up, filled, 44% on Ge, 35% on O, 16% on Cl, 5% on Bi", "3.20: down, empty, 46% on Ge, 34% on O, 11% on Cl, 9% on Bi"], "r²SCAN+rVV10 with spin–orbit coupling": ["0.82: filled", "2.33: empty"]}, "nearest_atoms": ["Ge 0.00 0.00 0.58", "O 0.00 1.81 -0.09", "O 1.82 0.00 -0.09", "O -1.82 0.00 -0.09", "O 0.00 -1.82 -0.08", "Cl 1.99 1.99 2.61", "Cl 1.99 -1.99 2.61", "Cl -1.99 1.99 2.62", "Cl -1.99 -2.00 2.62", "Cl 0.00 -0.01 -2.75", "Bi 1.96 1.96 -1.36", "Bi -1.96 1.96 -1.36", "Bi -1.96 -1.96 -1.36", "Bi 1.96 -1.96 -1.36", "Bi 0.00 -3.77 1.25", "Bi 3.77 0.00 1.25", "Bi -3.77 0.00 1.25", "Bi 0.00 3.77 1.25", "O 1.90 3.82 -0.05", "O -3.82 1.90 -0.05", "O -1.90 3.82 -0.05", "O 3.82 1.90 -0.05", "O 3.82 -1.91 -0.05", "O -3.82 -1.90 -0.05", "O 1.90 -3.83 -0.05", "O -1.90 -3.83 -0.05"], "next_states_found": [{"higher_by_eV": {"HSE06": 1.14}, "net_spin_μB": 1, "structure": "One Ge lies 1.40 Å inwards from a site of Bi, with 4 O at 1.83 Å, 1 Cl at 2.42 Å and 4 Bi at 3.20 Å. From it, that site's other neighbours are 4 Cl at 3.94 Å."}]}, {"charge": -1, "method": "HSE06", "net_spin_μB": 0, "structure": "One Ge lies 0.23 Å inwards from a site of Bi, with 4 O at 2.17 (×3) and 2.18 Å. From it, that site's other neighbours are 4 Cl at 3.30 (×3) and 3.32 Å.", "Bader_charges_e": ["Ge +1.39"], "one_electron_levels_in_the_gap_eV": {"HSE06": ["0.59: filled, 37% on O, 35% on Ge, 22% on Cl, 6% on Bi"], "r²SCAN+rVV10 with spin–orbit coupling": ["0.60 (×2): filled"]}, "charge_correction_eV": 0.55, "nearest_atoms": ["Ge 0.00 0.00 1.03", "O 0.00 1.88 -0.02", "O -1.89 -0.01 -0.02", "O 1.90 -0.01 -0.02", "O 0.00 -1.91 -0.03", "Cl 2.03 2.01 2.67", "Cl 2.03 -2.04 2.67", "Cl -2.03 2.02 2.67", "Cl -2.03 -2.04 2.67", "Bi -1.92 1.91 -1.27", "Bi 1.92 1.91 -1.27", "Bi -1.91 -1.93 -1.26", "Bi 1.92 -1.93 -1.26", "Cl 0.00 -0.01 -2.70", "Bi 0.01 -3.78 1.26", "Bi 0.00 3.77 1.26", "Bi 3.78 -0.01 1.26", "Bi -3.77 -0.01 1.26", "O -1.92 3.83 0.00", "O 1.93 3.83 0.00", "O -3.84 1.91 0.00", "O 3.85 1.91 0.00", "O -3.84 -1.94 0.00", "O 3.85 -1.94 0.00", "O -1.92 -3.86 0.00", "O 1.93 -3.86 0.00"]}], "lowest_neutral_shapes_of_the_search": [{"method": "r²SCAN+rVV10, roughly, in the small cell", "above_the_lowest_eV": 0.0, "net_spin_μB": 1, "structure": "One Ge lies 0.60 Å inwards from a site of Bi, with 4 O at 1.94 Å. From it, that site's other neighbours are 4 Cl at 3.44 Å."}, {"method": "r²SCAN+rVV10, roughly, in the small cell", "above_the_lowest_eV": 1.96, "net_spin_μB": 1, "structure": "One Ge lies 1.40 Å inwards and 0.06 Å sideways from a site of Bi, with 4 O at 1.79 and 1.83 (×3) Å, 1 Cl at 2.47 Å and 4 Bi at 3.15 (×2) and 3.17 (×2) Å. From it, that site's other neighbours are 4 Cl at 3.90 (×2) and 4.01 (×2) Å. Of the host's atoms, these have drawn together: Bi–Cl from 3.06 to 2.69 Å and Bi–Cl from 3.06 to 2.70 Å. Of the host's atoms, these have drawn apart: Bi–O from 2.30 to 3.02 Å (×2), Bi–O from 2.30 to 3.04 Å and Bi–O from 2.30 to 3.14 Å."}], "run_times": ["r²SCAN+rVV10 single point in our DFT code (54 atoms): 20 s on 4 vCPUs (AMD EPYC).", "r²SCAN+rVV10 rough relaxations of the search, up to eight in turn, in our DFT code, 15 runs (54 atoms): 76 to 2,421 s each on 4 vCPUs (AMD EPYC 9755).", "relaxations with a learned potential, and not DFT (54 atoms): 7 s on one shared H100.", "r²SCAN+rVV10 single point in our DFT code, 5 runs (150 atoms): 66 to 310 s each on 16 vCPUs (AMD EPYC, AMD EPYC 9755, Intel Xeon 6975P-C).", "r²SCAN+rVV10 relaxation in our DFT code, 6 runs (150 atoms): 206 to 555 s each on 16 vCPUs (AMD EPYC 9755).", "HSE06 single point in our DFT code (150 atoms): 15 s on one H200.", "HSE06 relaxation in our DFT code, 7 runs (150 atoms): 14 to 30 s each on one H100.", "HSE06 search for a lower electronic state in our DFT code, 3 runs (150 atoms): 54 to 59 s each on one H100.", "r²SCAN+rVV10 search for a lower electronic state in our DFT code, 3 runs (150 atoms): 345 to 549 s each on 16 vCPUs (AMD EPYC 9755).", "screened hybrid single point in our DFT code (150 atoms): 45 s on one H200.", "screened hybrid single point with a search for a lower electronic state in our DFT code, 3 runs (150 atoms): 57 to 126 s each on one H100.", "rev-vdW-DF2 single point in our DFT code (150 atoms): 45 s on 16 vCPUs (AMD EPYC).", "rev-vdW-DF2 relaxation with a search for a lower electronic state in our DFT code, 3 runs (150 atoms): 178 to 519 s each on 16 vCPUs (AMD EPYC 9755).", "r²SCAN+rVV10 spin–orbit single point in our DFT code (150 atoms): 15 s on one H200.", "r²SCAN+rVV10 spin–orbit single point with a search for a lower electronic state in our DFT code, 3 runs (150 atoms): 16 to 42 s each on one H100."]}